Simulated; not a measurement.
{"formula": "Ta2RuPtSn2", "space_group": "I-42d", "property": "orbital make-up of the electronic states", "method": {"name": "r²SCAN, with Löwdin's projections of the states", "program": "our DFT code", "known_error": "In our tests on 61 crystals, our DFT code and VASP agreed within 0.05 eV on a centre and 1 point on a share nine times in ten, but another choice of orbitals often changes a share by 10 to 60% of itself, and typically moves a centre by 0.1 eV, or by 0.3 for an early metal's d and 0.7 for a metal's p."}, "notes": ["Our DFT code projects the states on free atoms' orbitals, made orthogonal by Löwdin's method, and our own script averages over energy, so counts and shares are approximate.", "A shell's centre is the mean energy of the middle 80% of its filled states, over all its element's atoms, and its marks are the means around their 10% and 90% points. Its count includes its share of the bonds, so a formally empty shell has one too.", "Energies are from the valence-band top, and states are counted down to −12 eV, or −17 for Ta 5d, Sn 5s and Sn 5p. A shell may have gaps between its marks, so its centre is a mean and needn't be a level. Weight in a distant band can pull a mark far out, and the centre too.", "The shares of the highest filled and the lowest empty state are means over any states that are degenerate with them. Those within 0.3 eV can differ, since a flatter band nearby can outweigh that state.", "The rest of the states lies in shells that aren't named, such as most elements' outer s, or in no orbital, as between the atoms. Most metals' empty p shells aren't projected on, so their neighbours' counts and shares take in part of that weight.", "These states are calculated without spin–orbit coupling, which would split Pt 5d, Sn 5p and Ta 5d.", "The remaining notes are on the crystal's structure and ground state.", "In an intermetallic compound, boride, carbide or silicide of a transition metal, the gap in r²SCAN can be too wide as well as too narrow."], "structure": {"cell": {"a": 6.205, "c": 12.374}, "sites": [["Ta", "8d", 0.2424, 0.25, 0.125], ["Ru", "4a", 0, 0, 0], ["Pt", "4b", 0, 0, 0.5], ["Sn", "8d", 0.7547, 0.25, 0.125]], "relaxed_in": "r²SCAN", "starting_structure": "a calculated one from the Open Quantum Materials Database"}, "values": {"filled_shells": {"Ta 5d": {"electrons_per_atom": 3.8, "centre_eV": -2.04, "lower_mark_eV": -5.4, "upper_mark_eV": -0.4}, "Ru 4d": {"electrons_per_atom": 7.4, "centre_eV": -2.26, "lower_mark_eV": -3.9, "upper_mark_eV": -0.7}, "Pt 5d": {"electrons_per_atom": 8.8, "centre_eV": -4.3, "lower_mark_eV": -5.5, "upper_mark_eV": -2.5}, "Sn 5s": {"electrons_per_atom": 1.3, "centre_eV": -7.78, "lower_mark_eV": -9.2, "upper_mark_eV": -3.1}, "Sn 5p": {"electrons_per_atom": 3.0, "centre_eV": -2.88, "lower_mark_eV": -5.5, "upper_mark_eV": -0.5}}, "shares_within_0.3_eV_of_the_valence_band_top_percent": {"Ta 5d": 43, "Ru 4d": 28, "Sn 5p": 20, "Pt 5d": 3, "the rest": 7}, "shares_within_0.3_eV_of_the_conduction_band_bottom_percent": {"Ta 5d": 90, "Sn 5p": 4, "Pt 5d": 2, "Ru 4d": 1, "the rest": 3}, "shares_of_the_highest_filled_state_percent": {"Ru 4d": 39, "Ta 5d": 35, "Sn 5p": 13, "Pt 5d": 5, "Sn 5s": 1, "the rest": 8}, "shares_of_the_lowest_empty_state_percent": {"Ta 5d": 98, "the rest": 2}}, "ground_state": {"method": "r²SCAN", "program": "our DFT code", "energy_above_hull_meV_per_atom": 0, "magnetic_order": "none"}, "run_times": {"this_property": ["Our DFT code, r²SCAN single point with density of states (12 atoms, 5×5×5 k-mesh, 10×10×10 k-mesh for the density of states): 29 s on 16 vCPUs (AMD EPYC)."]}}